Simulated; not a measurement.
{"formula": "Yb3Ni", "space_group": "Pnma", "property": "orbital make-up of the electronic states", "method": {"name": "r²SCAN, with Löwdin's projections of the states", "program": "our DFT code", "known_error": "In our tests on 61 crystals, our DFT code and VASP agreed within 0.05 eV on a centre and 1 point on a share nine times in ten, but another choice of orbitals often changes a share by 10 to 60% of itself, and typically moves a centre by 0.1 eV, or by 0.3 for an early metal's d and 0.7 for a metal's p."}, "notes": ["Our DFT code projects the states on free atoms' orbitals, made orthogonal by Löwdin's method, and our own script averages over energy, so counts and shares are approximate.", "A shell's centre is the mean energy of the middle 80% of its filled states, over all its element's atoms, and its marks are the means around their 10% and 90% points. Its count includes its share of the bonds, so a formally empty shell has one too.", "Energies are from the Fermi level, and states are counted down to −12 eV, or −17 for Yb 5d. A shell may have gaps between its marks, so its centre is a mean and needn't be a level. Weight in a distant band can pull a mark far out, and the centre too.", "Densities of states are of both spins, and are converged to about 5%, except beside narrow peaks and in dips. Those at the Fermi level are averaged over about 0.1 eV, so beside a steep edge they take in its tail.", "The rest of the states lies in shells that aren't named, such as most elements' outer s, or in no orbital, as between the atoms. Most metals' empty p shells aren't projected on, so their neighbours' counts and shares take in part of that weight.", "The d shell of Yb is wide enough to take in part of the neighbours' states, so its weight in the filled states and at the Fermi level can be too high.", "These states are calculated without spin–orbit coupling, which would split Yb 4f.", "The remaining notes are on the crystal's structure and ground state.", "r²SCAN binds trivalent Yb too weakly, by about 0.6 eV for each Yb atom beyond its usual error, and divalent YbCl₂ by 0.4, in our tests against measurement. It also puts Yb's filled 4f levels too high, which narrows the gap of a compound of divalent Yb or closes it."], "caution": "The crystal's structure or ground state is in some doubt; see the notes after the results.", "values": {"filled_shells": {"Yb 5d": {"electrons_per_atom": 1.7, "centre_eV": -1.67, "lower_mark_eV": -3.4, "upper_mark_eV": -0.3}, "Yb 4f": {"electrons_per_atom": 13.7, "centre_eV": -0.32, "lower_mark_eV": -0.4, "upper_mark_eV": -0.2}, "Ni 3d": {"electrons_per_atom": 8.9, "centre_eV": -1.81, "lower_mark_eV": -2.2, "upper_mark_eV": -1.2}}, "states_at_the_fermi_level_per_eV_per_atom": 0.89, "mean_states_per_eV_per_atom_in_ranges_from_the_fermi_level": {"−1.5 to 0 eV": 7.44, "−0.3 to 0 eV": 15.36, "0 to 0.3 eV": 0.79, "0 to 1.5 eV": 1.07}, "shares_at_the_fermi_level_percent": {"Yb 4f": 53, "Yb 5d": 33, "Ni 3d": 7, "the rest": 7}, "states_at_the_fermi_level_per_eV_per_atom_of_its_element": {"Yb 5d": 0.39, "Yb 4f": 0.62, "Ni 3d": 0.26}}, "structure": {"cell": {"a": 7.252, "b": 9.226, "c": 6.227}, "sites": [["Yb", "4c", 0.0399, 0.25, 0.1411], ["Yb", "8d", 0.1735, 0.0652, 0.6619], ["Ni", "4c", 0.3792, 0.25, 0.9504]], "relaxed_in": "r²SCAN", "starting_structure": "a calculated one from the Materials Project"}, "ground_state": {"method": "r²SCAN", "program": "our DFT code", "energy_above_hull_meV_per_atom": 0, "magnetic_order": "none"}, "notes_on_the_results": {"notes": ["Within 1.5 eV of the Fermi level the density of states, per eV and atom and averaged over about 0.1 eV, is highest (40.83) at −0.30 eV. It stays above half of that from −0.42 to −0.18 eV. Within 1.5 eV of the Fermi level it is lowest (0.45) at −0.95 eV.", "The remaining notes are on the crystal's structure and ground state.", "Spin–orbit coupling takes the ground state's density of states at the Fermi level from 0.89 to 4.74 per eV per atom. So large a change may come from a sharp peak, and is then unreliable."]}, "run_times": {"this_property": ["Our DFT code, r²SCAN single point with density of states (16 atoms, 120 k-points, 693-point k-mesh for the density of states): 2.2 min on 16 vCPUs (Intel Xeon)."]}}